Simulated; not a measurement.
{"formula": "LaYPd2As2", "space_group": "P-3m1", "property": "orbital make-up of the electronic states", "method": {"name": "r²SCAN, with Löwdin's projections of the states", "program": "our DFT code", "known_error": "In our tests on 61 crystals, our DFT code and VASP agreed within 0.05 eV on a centre and 1 point on a share nine times in ten, but another choice of orbitals often changes a share by 10 to 60% of itself, and typically moves a centre by 0.1 eV, or by 0.3 for an early metal's d and 0.7 for a metal's p."}, "notes": ["Our DFT code projects the states on free atoms' orbitals, made orthogonal by Löwdin's method, and our own script averages over energy, so counts and shares are approximate.", "A shell's centre is the mean energy of the middle 80% of its filled states, over all its element's atoms, and its marks are the means around their 10% and 90% points. Its count includes its share of the bonds, so a formally empty shell has one too.", "Energies are from the Fermi level, and states are counted down to −12 eV, or −17 for La 5d, Y 4d, As 4s and As 4p. A shell may have gaps between its marks, so its centre is a mean and needn't be a level. Weight in a distant band can pull a mark far out, and the centre too.", "Densities of states are of both spins, and are converged to about 5%, except beside narrow peaks and in dips. Those at the Fermi level are averaged over about 0.1 eV, so beside a steep edge they take in its tail.", "The rest of the states lies in shells that aren't named, such as most elements' outer s, or in no orbital, as between the atoms. Most metals' empty p shells aren't projected on, so their neighbours' counts and shares take in part of that weight.", "The d shells of La and Y are wide enough to take in part of the neighbours' states, so their weight in the filled states and at the Fermi level can be too high.", "The f shell of La is empty in the free atom, so its count is mixed in from other states, and its weight in the filled states and at the Fermi level depends much on the projection."], "values": {"filled_shells": {"La 5d": {"electrons_per_atom": 2.0, "centre_eV": -3.26, "lower_mark_eV": null, "upper_mark_eV": -1.2}, "La 4f": {"electrons_per_atom": 0.2, "centre_eV": -2.33, "lower_mark_eV": -5.2, "upper_mark_eV": -0.9}, "Y 4d": {"electrons_per_atom": 1.9, "centre_eV": -3.37, "lower_mark_eV": null, "upper_mark_eV": -1.2}, "Pd 4d": {"electrons_per_atom": 9.3, "centre_eV": -3.76, "lower_mark_eV": -5.3, "upper_mark_eV": -2.1}, "As 4s": {"electrons_per_atom": 1.5, "centre_eV": -11.79, "lower_mark_eV": -12.1, "upper_mark_eV": -8.5}, "As 4p": {"electrons_per_atom": 3.8, "centre_eV": -3.66, "lower_mark_eV": -5.7, "upper_mark_eV": -1.4}}, "states_at_the_fermi_level_per_eV_per_atom": 0.18, "mean_states_per_eV_per_atom_in_ranges_from_the_fermi_level": {"−1.5 to 0 eV": 0.3, "−0.3 to 0 eV": 0.08, "0 to 0.3 eV": 0.5, "0 to 1.5 eV": 0.52}, "shares_at_the_fermi_level_percent": {"La 5d": 48, "Y 4d": 16, "As 4p": 10, "Pd 4d": 10, "La 4f": 2, "As 4s": 1, "the rest": 13}, "states_at_the_fermi_level_per_eV_per_atom_of_its_element": {"La 5d": 0.53, "La 4f": 0.027, "Y 4d": 0.17, "Pd 4d": 0.054, "As 4s": 0.004, "As 4p": 0.057}}, "structure": {"cell": {"a": 4.356, "c": 7.737}, "sites": [["La", "1a", 0, 0, 0], ["Y", "1b", 0, 0, 0.5], ["Pd", "2d", "1/3", "2/3", 0.272], ["As", "2d", "1/3", "2/3", 0.7433]], "relaxed_in": "r²SCAN", "starting_structure": "a calculated one from the Alexandria database"}, "ground_state": {"method": "r²SCAN", "program": "our DFT code", "energy_above_hull_meV_per_atom": 7, "magnetic_order": "none"}, "notes_on_the_results": {"notes": ["Part of La 5d lies far down, among the s bands, which pull its lower mark down to −8.5 eV, so that isn't given as a value.", "Part of Y 4d lies far down, among the s bands, which pull its lower mark down to −8.4 eV, so that isn't given as a value.", "Within 1.5 eV of the Fermi level the density of states, per eV and atom and averaged over about 0.1 eV, is highest (1.15) at the upper end of that range. Within 1.5 eV of the Fermi level it is lowest (0.065) at −0.20 eV."]}, "run_times": {"this_property": ["Our DFT code, r²SCAN single point with density of states (6 atoms, 500 k-points, 2,601-point k-mesh for the density of states): 14 s on 16 vCPUs (AMD EPYC)."]}}